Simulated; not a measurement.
{"formula": "SrInUBr6", "space_group": "P-31c", "property": "Bader charges", "method": {"name": "r²SCAN+U (U = 1 eV on uranium), with Bader's analysis of the density", "program": "our DFT code", "known_error": "In our tests on over 100 crystals, our DFT code's and VASP's mean charges of an element differed by 0.01 e in the median, and by about 0.3 e at most, in perchlorates, where our DFT code's match a calculation with all the electrons."}, "notes": ["A Bader charge is not an oxidation state: in a salt it's usually smaller, and in an alloy it also counts how the atoms share the space.", "Our own script averages the atoms' charges, and gives any maximum of the density on a bond between two like atoms of a non-metal or metalloid to those atoms.", "The values leave out spin–orbit coupling.", "The remaining notes are on the crystal's structure and ground state.", "The ground state's moments on uranium are the spins alone, without the orbital moments that spin–orbit coupling brings. The real moments on uranium, and their order, may be quite different, or they may vanish.", "In our tests on UO₂, CeO₂ and CeF₃, the gap in r²SCAN+U was about 1 to 3 eV too narrow (against the measured gaps in Chen and Kaltsoyannis, J. Phys. Chem. C 126, 11426, 2022; Lukens et al., Chemical Science, 2023; and Itoh et al., Journal of Luminescence, 2009).", "With spin–orbit coupling a gap in r²SCAN+U is usually too narrow, so it needn't be nearer the real one than the gap without.", "r²SCAN+U can choose the wrong magnetic order, or give one to a crystal that really has none."], "caution": "The crystal's structure or ground state is in some doubt; see the notes after the results.", "structure": {"cell": {"a": 7.781, "c": 13.726}, "sites": [["Sr", "2c", "1/3", "2/3", 0.25], ["In", "2b", 0, 0, 0], ["U", "2d", "2/3", "1/3", 0.25], ["Br", "12i", 0.0121, 0.3678, 0.6291]], "relaxed_in": "r²SCAN+U (U = 1 eV on uranium)", "starting_structure": "a calculated one from the Alexandria database"}, "values": {"mean_charges_e": {"Sr": 1.6, "In": 0.79, "U": 2.03, "Br": -0.74}, "mean_basin_volumes_Å3": {"Sr": 19.9, "In": 34.0, "U": 23.0, "Br": 45.0}}, "ground_state": {"method": "r²SCAN+U", "program": "our DFT code", "energy_above_hull_meV_per_atom": 37, "magnetic_order": "ferromagnetic", "kind_of_order_is_decided_in_this_method": false}, "notes_on_the_results": {"notes": ["The basins leave out 4% of the cell, where the density is under 0.001 electrons per bohr³.", "The remaining notes are on the crystal's structure and ground state.", "The magnetic order is undecided, since the lowest states are too close to rank with confidence. The spins lie 7.8 Å or more apart and hardly couple, so they would be paramagnetic at all but the lowest temperatures.", "The gap depends on the order: in r²SCAN+U and on the same k-points, another state, with opposed spins and no net moment, has a gap that is 0.10 eV wider."]}, "run_times": {"this_property": ["Our DFT code, r²SCAN+U single point with Bader charges (18 atoms, 75 k-points, spin-polarised): 51 s on 16 vCPUs (Intel Xeon)."]}}